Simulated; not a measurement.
{"formula": "Ba2AuAl4Ge3", "space_group": "P-4m2", "property": "Bader charges", "method": {"name": "r²SCAN, with Bader's analysis of the density", "program": "our DFT code", "known_error": "In our tests on over 100 crystals, our DFT code's and VASP's mean charges of an element differed by 0.01 e in the median, and by about 0.3 e at most, in perchlorates, where our DFT code's match a calculation with all the electrons."}, "notes": ["Sites are numbered by element in the order of the structure's list, and are given only where an element's atoms differ by 0.05 e or more.", "A Bader charge is not an oxidation state: in a salt it's usually smaller, and in an alloy it also counts how the atoms share the space.", "Our own script averages the atoms' charges, and gives any maximum of the density on a bond between two like atoms of a non-metal or metalloid to those atoms.", "Electrons between the atoms, as in an electride, count as an atom's unless the density has a maximum there.", "The values leave out spin–orbit coupling."], "values": {"mean_charges_e": {"Ba": 1.22, "Au": -2.02, "Al": 1.27, "Ge": -1.83}, "charges_of_unlike_sites_e": {"Al1": 1.12, "Al2": 1.14, "Al3": 1.4, "Ge1": -1.42, "Ge2": -2.03}, "mean_basin_volumes_Å3": {"Ba": 25.9, "Au": 31.7, "Al": 12.4, "Ge": 31.6}}, "structure": {"cell": {"a": 4.653, "c": 10.542}, "sites": [["Ba", "2g", 0, 0.5, 0.2455], ["Au", "1a", 0, 0, 0], ["Al", "1c", 0.5, 0.5, 0.5], ["Al", "1d", 0, 0, 0.5], ["Al", "2g", 0, 0.5, 0.8843], ["Ge", "1b", 0.5, 0.5, 0], ["Ge", "2g", 0, 0.5, 0.6249]], "relaxed_in": "r²SCAN", "starting_structure": "a calculated one from the Alexandria database"}, "ground_state": {"method": "r²SCAN", "program": "our DFT code", "energy_above_hull_meV_per_atom": 103, "magnetic_order": "none"}, "run_times": {"this_property": ["Our DFT code, r²SCAN single point with Bader charges (10 atoms, 384 k-points): 45 s on 4 vCPUs (AMD EPYC)."]}}